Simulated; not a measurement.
{"formula": "RhHg2", "space_group": "P4/mmm", "property": "shifts of the vibrations at Γ with pressure", "method": {"name": "harmonic modes at Γ, from force constants by perturbation theory in r²SCAN, in cells with 2% less and more volume, with the shape and atoms relaxed", "program": "The DFT code, with our own scripts for the modes and their slopes", "known_error": "In our only test on a metal, Sb, the slope was nearly twice the measured one, while in 14 insulators without moments, half of 62 measured slopes, all under 10 cm⁻¹ per GPa, were met within 0.4."}, "notes": ["A Grüneisen parameter is −d ln ν/d ln V, and a slope is that times the frequency over the bulk modulus, both at zero pressure and 0 K.", "In our tests, two codes' Grüneisen parameters differed by up to 0.15 for lines above 170 cm⁻¹, and mostly by up to 0.4 for those from 90 to 150, and none under 90 was compared. For a line near 90 cm⁻¹ that pressure softens fast, they were −5.9 and −4.4.", "In our tests on 20 non-magnetic metals in r²SCAN, 1.5 times the k-points along each axis changed the highest line's Grüneisen parameter by 3% or less in 18, and by 10 and 14% in the other two.", "The k-points can move a metal's low modes far: in our tests a denser mesh raised one by half in one metal, and made a large imaginary one real in another.", "The values leave out spin–orbit coupling."], "caution": "Some of these results are doubtful; see the notes after them.", "structure": {"cell": {"a": 4.585, "c": 3.03}, "sites": [["Rh", "1a", 0, 0, 0], ["Hg", "2e", 0, 0.5, 0.5]], "relaxed_in": "r²SCAN", "starting_structure": "a measured one from the Crystallography Open Database"}, "values": {"highest_mode_slope_cm-1_per_GPa": 4.7, "highest_mode_gruneisen_parameter": 2.45, "least_gruneisen_parameter_of_modes_from_50_cm-1": 0.6, "modes": [{"frequency_cm-1": 67, "symmetry": "Eu", "allowed_in": "infrared", "gruneisen_parameter": 0.6, "slope_cm-1_per_GPa": 0.4, "kinetic_energy_and_motion": "Hg 85%"}, {"frequency_cm-1": 67, "symmetry": "B2u", "allowed_in": "neither Raman nor infrared", "gruneisen_parameter": 2.5, "slope_cm-1_per_GPa": 1.6, "kinetic_energy_and_motion": "Hg 100%"}, {"frequency_cm-1": 153, "symmetry": "A2u", "allowed_in": "infrared", "gruneisen_parameter": 2.7, "slope_cm-1_per_GPa": 4.0, "kinetic_energy_and_motion": "Rh 80%, Hg 20%"}, {"frequency_cm-1": 198, "symmetry": "Eu", "allowed_in": "infrared", "gruneisen_parameter": 2.45, "slope_cm-1_per_GPa": 4.7, "kinetic_energy_and_motion": "Rh 65%, Hg 35%"}], "bulk_modulus_GPa": 104, "percent_change_of_axes_for_1_percent_of_volume": {"a": 0.38, "c": 0.24}}, "ground_state": {"method": "r²SCAN", "program": "dft", "energy_above_hull_meV_per_atom": 9, "magnetic_order": "none"}, "notes_on_the_results": {"notes": ["If it's really a metal, free electrons largely hide the infrared lines.", "A separate calculation of its harmonic spectrum, by frozen waves, found no imaginary mode at its own wavevectors."]}, "run_times": {"this_property": ["r²SCAN relaxation in a fixed cell, 5 runs (3 atoms, 3,200 k-points, 1 step): 4 to 12 s each on 16 vCPUs, summing to 39 s.", "r²SCAN DFPT Γ-point phonons with their ground state, 3 runs (3 atoms, 2,940 k-points): 1.7 to 5.3 min each on 16 vCPUs, summing to 12 min.", "Together these used 3.3 vCPU-hours."]}}